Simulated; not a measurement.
{"formula": "LaZn5", "space_group": "Cmmm", "property": "optical response and colour of a metal", "method": {"name": "r²SCAN", "program": "dft", "known_error": "In our tests on 21 metals, its reflectance near 633 nm missed the measured one by 4 percentage points in the median, but by 19 to 28 in copper, TiN and AuAl₂, and in an earlier test by 38 in VN."}, "notes": ["The spectrum is that of independent particles, without local fields or spin–orbit coupling. The free electrons' damping isn't calculated, but taken as 0.1 eV. The transitions between bands are smeared by 0.1 eV, and their lifetimes, which would smooth peaks and dips, are left out.", "A reflectance is a flat surface's at normal incidence, and the colour is that of its mirror reflection in daylight. They and ε are means over polarisations. The film is free-standing and has that mean ε, and the sunlight is AM1.5G. The sphere is far smaller than the wavelength, and a value for a range is a mean over photon energy.", "r²SCAN misplaces the f levels of La, so the transitions from or to them are unreliable.", "The lowest plasmon is taken as the first energy at which ε₁ rises through zero with an ε₂ under 2, or under 5 if that zero is sharp. The strongest peak of energy loss can lie far higher. Over 8 eV ε₁ often grazes zero, so the plasmon can be many eV wide, and another zero could have counted. Its energy hasn't been tested against measurement."], "caution": "The crystal's structure or ground state is in some doubt; see the notes after the results.", "values": {"unscreened_plasma_energy_of_free_electrons_eV": 4.97, "least_unscreened_plasma_energy_over_polarisations_eV": 4.63, "polarisation_of_plasmon_and_onset": "along a", "lowest_plasmon_eV": 12.42, "interband_onset_eV": null, "reflectance_percent": {"450 nm": 67, "550 nm": 71, "633 nm": 72, "650 nm": 72}, "permittivity_at_633_nm": {"ε1": -17, "ε2": 27}, "interband_ε2": {"0.5 eV": 106, "0.75 eV": 78, "1 eV": 53, "1.25 eV": 42, "1.5 eV": 34, "2 eV": 26, "3 eV": 12, "5 eV": 5.6}, "plasmonic_quality_−ε1/ε2_at_633_nm": 0.61, "colour_CIELAB": {"L*": 88, "a*": -1, "b*": 3, "C*": 3}, "sunlight_absorbed_by_an_opaque_piece_percent": 28, "daylight_through_a_10_nm_film_percent": 17, "width_of_hyperbolic_range_eV": 0.0, "absorption_of_a_small_sphere_in_water_um2_per_um3": {"400 to 700 nm": 13, "700 to 1350 nm": 3.2}, "mean_interband_ε2_from_800_to_2500_nm": 60}, "structure": {"cell": {"a": 5.128, "b": 9.814, "c": 4.536}, "sites": [["La", "2a", 0, 0, 0], ["Zn", "2c", 0.5, 0, 0.5], ["Zn", "4i", 0, 0.3292, 0], ["Zn", "4j", 0, 0.2255, 0.5]], "relaxed_in": "r²SCAN", "starting_structure": "a guess, made by putting other elements into a known structure and scaling its cell"}, "ground_state": {"method": "r²SCAN", "program": "dft", "energy_above_hull_meV_per_atom": 248, "magnetic_order": "none"}, "notes_on_the_results": {"notes": ["The free electrons' plasma energy is 4.97 eV (5.5 along a, 4.6 along b and 4.7 along c). The plasmon is given for light polarised along a, where the crystal conducts best. With the transitions between bands, the lowest plasmon lies at 12.42 eV, where that polarisation's ε₁ rises through zero and ε₂, with the free electrons' part, is 0.52.", "For light polarised along a, the ε₂ of the transitions between bands is already over 1 at 0.3 eV, the lowest energy that is looked at, so no onset is given. A clear window, in which it stays under 1 just above the plasmon, is looked for only where the plasmon lies under 5 eV.", "At 633 nm, depending on the polarisation, it reflects 77% along a, 69% along b and 70% along c, a contrast of 8 points.", "The absorption of a small sphere of it in water has no strong, clear peak between 0.5 and 5 eV, but rises to 81 μm² per μm³ by 5 eV. The sphere's plasmon needs ε₁ near −3.5 and a small ε₂.", "The remaining notes are on the crystal's structure and ground state.", "The crystal's relaxation moved far from the starting structure.", "Another structure of this formula, a measured one (COD 2233312) in space group P6/mmm, lies 247 meV per atom below the crystal."]}, "run_times": {"this_property": ["r²SCAN single point with independent-particle optics (6 atoms, 504 k-points, 252-point k-mesh for the optics, 84 bands, k·p interpolation between the k-points): 61 s on 4 vCPUs (Intel Xeon)."]}}